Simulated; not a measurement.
{"formula": "C10H12N2", "space_group": "Cc", "property": "electric field gradients and quadrupole couplings", "method": {"name": "r²SCAN+rVV10", "program": "dft", "known_error": "In our tests on 74 crystals, 83 quadrupole couplings of various elements lay typically 10% from the measured ones, and within 25% four times in five, though small ones can be far off."}, "notes": ["The gradients are for atoms at rest. Vzz is the tensor's principal value of largest size. A coupling is the size of eQVzz/h, for the isotope's tabulated quadrupole moment Q (Stone, IAEA, INDC(NDS)-0833, 2021). A site's number counts its element's sites in the structure's order.", "Our tests had no ²H, and no ¹⁴N in a molecule. Where water or a CH₃, NH₃ or NH₄ group turns, a measured coupling is an average, and can be far smaller.", "The remaining notes are on the crystal's structure and ground state.", "In a crystal of molecules, the gap in r²SCAN+rVV10 was typically 35 to 45% narrower than by G₀W₀ in our tests."], "caution": "Some of these results are doubtful; see the notes after them.", "values": {"sites": {"C1": {"Vzz_1e21_V_per_m2": 2.85, "asymmetry": 0.77}, "C2": {"Vzz_1e21_V_per_m2": 2.63, "asymmetry": 0.21}, "C3": {"Vzz_1e21_V_per_m2": 2.6, "asymmetry": 0.26}, "C4": {"Vzz_1e21_V_per_m2": 3.11, "asymmetry": 0.1}, "C5": {"Vzz_1e21_V_per_m2": 3.19, "asymmetry": 0.1}, "C6": {"Vzz_1e21_V_per_m2": 0.61, "asymmetry": 0.09}, "C7": {"Vzz_1e21_V_per_m2": 1.94, "asymmetry": 0.35}, "C8": {"Vzz_1e21_V_per_m2": 2.58, "asymmetry": 0.22}, "C9": {"Vzz_1e21_V_per_m2": 2.22, "asymmetry": 0.59}, "C10": {"Vzz_1e21_V_per_m2": 3.24, "asymmetry": 0.26}, "H1": {"Vzz_1e21_V_per_m2": 2.61, "asymmetry": 0.2, "isotope": "2H", "quadrupole_coupling_size_MHz": 0.18, "highest_NQR_line_MHz": 0.144}, "H2": {"Vzz_1e21_V_per_m2": 2.73, "asymmetry": 0.02, "isotope": "2H", "quadrupole_coupling_size_MHz": 0.189, "highest_NQR_line_MHz": 0.143}, "H3": {"Vzz_1e21_V_per_m2": 2.68, "asymmetry": 0.03, "isotope": "2H", "quadrupole_coupling_size_MHz": 0.185, "highest_NQR_line_MHz": 0.14}, "H4": {"Vzz_1e21_V_per_m2": 2.82, "asymmetry": 0.04, "isotope": "2H", "quadrupole_coupling_size_MHz": 0.195, "highest_NQR_line_MHz": 0.148}, "H5": {"Vzz_1e21_V_per_m2": 2.73, "asymmetry": 0.04, "isotope": "2H", "quadrupole_coupling_size_MHz": 0.189, "highest_NQR_line_MHz": 0.144}, "H6": {"Vzz_1e21_V_per_m2": 2.74, "asymmetry": 0.08, "isotope": "2H", "quadrupole_coupling_size_MHz": 0.189, "highest_NQR_line_MHz": 0.146}, "H7": {"Vzz_1e21_V_per_m2": 2.82, "asymmetry": 0.04, "isotope": "2H", "quadrupole_coupling_size_MHz": 0.195, "highest_NQR_line_MHz": 0.148}, "H8": {"Vzz_1e21_V_per_m2": 2.85, "asymmetry": 0.05, "isotope": "2H", "quadrupole_coupling_size_MHz": 0.197, "highest_NQR_line_MHz": 0.15}, "H9": {"Vzz_1e21_V_per_m2": 2.73, "asymmetry": 0.03, "isotope": "2H", "quadrupole_coupling_size_MHz": 0.189, "highest_NQR_line_MHz": 0.143}, "H10": {"Vzz_1e21_V_per_m2": 2.67, "asymmetry": 0.05, "isotope": "2H", "quadrupole_coupling_size_MHz": 0.185, "highest_NQR_line_MHz": 0.141}, "H11": {"Vzz_1e21_V_per_m2": 2.87, "asymmetry": 0.07, "isotope": "2H", "quadrupole_coupling_size_MHz": 0.198, "highest_NQR_line_MHz": 0.152}, "H12": {"Vzz_1e21_V_per_m2": 2.85, "asymmetry": 0.07, "isotope": "2H", "quadrupole_coupling_size_MHz": 0.197, "highest_NQR_line_MHz": 0.151}, "N1": {"Vzz_1e21_V_per_m2": -8.2, "asymmetry": 0.44, "Vzz_axis": "at 80° to the line to its nearest atom, an H", "isotope": "14N", "quadrupole_coupling_size_MHz": 4.06, "highest_NQR_line_MHz": 3.49}, "N2": {"Vzz_1e21_V_per_m2": 5.65, "asymmetry": 0.88, "Vzz_axis": "at 44° to its shortest bond (to C)", "isotope": "14N", "quadrupole_coupling_size_MHz": 2.79, "highest_NQR_line_MHz": 2.71}}}, "structure": {"cell": {"a": 4.977, "b": 16.367, "c": 10.023, "beta": 95.24}, "sites": [["C", "4a", 0, 0.0133, 0], ["C", "4a", 0.0316, 0.3286, 0.624], ["C", "4a", 0.0538, 0.3102, 0.388], ["C", "4a", 0.2092, 0.394, 0.6234], ["C", "4a", 0.2324, 0.3751, 0.3866], ["C", "4a", 0.2499, 0.2821, 0.0078], ["C", "4a", 0.2807, 0.0786, 0.4266], ["C", "4a", 0.2981, 0.0846, 0.5809], ["C", "4a", 0.3108, 0.4182, 0.504], ["C", "4a", 0.4493, 0.2139, 0.0066], ["H", "4a", 0.0722, 0.0104, 0.7095], ["H", "4a", 0.0439, 0.2579, 0.0006], ["H", "4a", 0.2025, 0.1351, 0.3786], ["H", "4a", 0.2649, 0.3235, 0.9235], ["H", "4a", 0.266, 0.1466, 0.6167], ["H", "4a", 0.2697, 0.4262, 0.7161], ["H", "4a", 0.2799, 0.3178, 0.0999], ["H", "4a", 0.3152, 0.3932, 0.2947], ["H", "4a", 0.4771, 0.0666, 0.3897], ["H", "4a", 0.4924, 0.0628, 0.6277], ["H", "4a", 0.4538, 0.1899, 0.2171], ["H", "4a", 0.4935, 0.2228, 0.796], ["N", "4a", 0.0808, 0.0301, 0.6121], ["N", "4a", 0.0962, 0.0108, 0.3903]], "relaxed_in": "r²SCAN+rVV10", "starting_structure": "a measured one from the Crystallography Open Database"}, "ground_state": {"method": "r²SCAN+rVV10", "program": "dft", "energy_above_hull_meV_per_atom": 140, "magnetic_order": "none"}, "notes_on_the_results": {"notes": ["By Löwdin's projections, N1's p orbital along the axis of Vzz holds 1.65 electrons, and the two across it 1.23 each on average; N2's p orbital along the axis of Vzz holds 1.10 electrons, and the two across it 1.44 each on average. These counts move charge from anions to cations, so they compare only between sites with like neighbours, and to about 0.03 electron. In our tests such counts followed large changes of a gradient, but not always those of about 10%.", "Where the asymmetry is near 1, Vzz's sign and axis say little."]}, "run_times": {"this_property": ["r²SCAN+rVV10 single point with electric field gradients (48 atoms, 108 k-points): 26 s on 16 vCPUs (Intel Xeon).", "r²SCAN+rVV10 single point (48 atoms, 108 k-points): 26 s on 16 vCPUs (AMD EPYC).", "Together these used 14 vCPU-minutes."]}}